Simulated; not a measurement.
{"formula": "Ti6O11", "space_group": "P-1", "property": "vacancy", "of": {"defect": "Ti vacancy", "site": ["Ti", "2i", 0.1783, 0.3033, 0.0685], "charge": 0}, "method": {"name": "r²SCAN+U (U = 1.4 eV on Ti) supercell, relaxed in a fixed cell", "program": "dft"}, "notes": ["It is in an antiferromagnetic supercell of 204 atoms that repeats every 10.4 Å.", "With a U, the energy of elemental Ti has a shift that is fitted to measured formation enthalpies.", "In the compound the chemical potential of Ti is at most its element's, and wherever it is lower, the vacancy costs less by as much.", "Only the neutral defect was calculated, though in a crystal with a gap a charged one may cost less.", "An element's sites are numbered in the order in which the structure lists them.", "The remaining notes are on the crystal's structure and ground state.", "r²SCAN+U can choose the wrong magnetic order, or give one to a crystal that really has none.", "A U can give moments to a compound with one d electron that really has none, as it does the metal SrVO₃, and VO₂, whose ions really pair."], "caution": "Some of these results are doubtful; see the notes after them.", "structure": {"cell": {"a": 5.601, "b": 7.152, "c": 9.72, "alpha": 89.73, "beta": 79.42, "gamma": 71.28}, "sites": [["Ti", "2i", 0.1783, 0.3033, 0.0685], ["Ti", "2i", 0.1863, 0.8009, 0.0638], ["Ti", "2i", 0.2269, 0.366, 0.4175], ["Ti", "2i", 0.2213, 0.8651, 0.4183], ["Ti", "2i", 0.3094, 0.4318, 0.7593], ["Ti", "2i", 0.3163, 0.9357, 0.7552], ["O", "2i", 0.0038, 0.6035, 0.1074], ["O", "2i", 0.052, 0.9269, 0.2433], ["O", "2i", 0.1022, 0.1465, 0.4729], ["O", "2i", 0.1218, 0.484, 0.6128], ["O", "2i", 0.1907, 0.6999, 0.856], ["O", "2i", 0.2156, 0.0331, 0.9645], ["O", "2i", 0.3486, 0.2356, 0.2197], ["O", "2i", 0.369, 0.5773, 0.3467], ["O", "2i", 0.4014, 0.8032, 0.5775], ["O", "2i", 0.4337, 0.1445, 0.7043], ["O", "2i", 0.4814, 0.328, 0.9302]], "relaxed_in": "r²SCAN+U (U = 1.4 eV on Ti)", "starting_structure": "a measured one from the Crystallography Open Database"}, "values": {"formation_energy_with_its_atom_put_in_its_element_eV": 3.5, "element_as": "Ti's fitted energy", "change_of_net_moment_muB": 2.0}, "ground_state": {"method": "r²SCAN+U", "program": "dft", "energy_above_hull_meV_per_atom": 4, "magnetic_order": "antiferromagnetic", "kind_of_order_is_decided_in_this_method": false}, "notes_on_the_results": {"notes": ["Another defect let the crystal relax to a form that is 1 meV per atom lower, so the crystal is unstable at 0 K.", "Of the sites that DFT relaxed, the cheapest is Ti1.", "Relaxing moves the nearest atoms: 6 O by 0.10 to 0.22 Å outwards.", "The crystal's gap in r²SCAN+U is 0.50 eV, and the vacancy leaves no level deep in it, and no free electrons or holes.", "If Ti's charge in the crystal is +3, as was assumed, its vacancy leaves three holes. A U can hold them on single atoms, so relaxations were started with them on chosen atoms, and with none chosen. In the lowest, they go mainly to 1 Ti at 3.3 Å, 1 Ti at 3.5 Å, 1 Ti at 5.3 Å, 2 Ti at 5.4 Å, 1 Ti at 5.7 Å, 1 Ti at 6.0 Å, 1 Ti at 6.2 Å, 1 Ti at 6.3 Å, 2 Ti at 6.4 Å, 1 Ti at 7.0 Å, 1 Ti at 7.3 Å, 1 Ti at 7.6 Å and 1 Ti at 7.7 Å from the empty site. The moment within those atoms' spheres is 0.0 to 0.1 μB, against 0.3 to 0.5 in the crystal. Of the three starts, one ended in that state. The start on 1 Ti at 3.3 Å, 1 Ti at 4.7 Å and 1 Ti at 5.2 Å ended with them on 1 Ti at 3.3 Å, 1 Ti at 3.5 Å, 1 Ti at 4.7 Å, 1 Ti at 5.2 Å, 1 Ti at 5.4 Å, 1 Ti at 6.0 Å, 1 Ti at 6.3 Å, 1 Ti at 7.0 Å, 2 Ti at 7.3 Å, 1 Ti at 7.4 Å, 1 Ti at 7.5 Å, 1 Ti at 7.7 Å, 1 Ti at 7.9 Å and 1 Ti at 8.9 Å, 0.03 eV higher. The start on 1 Ti at 4.7 Å, 1 Ti at 5.2 Å and 1 Ti at 5.6 Å ended with them on 1 Ti at 3.5 Å, 1 Ti at 4.7 Å, 2 Ti at 5.2 Å, 1 Ti at 5.3 Å, 1 Ti at 5.4 Å, 1 Ti at 6.0 Å, 1 Ti at 6.3 Å, 1 Ti at 7.0 Å, 2 Ti at 7.3 Å, 1 Ti at 7.4 Å, 1 Ti at 7.5 Å, 1 Ti at 7.9 Å and 1 Ti at 8.9 Å, 0.12 eV higher, and with a net moment of 0.0 μB in the cell against the lowest's 2.0. No start put a lone hole on a single anion. Other placements may be lower.", "The vacancy is set against the supercell relaxed without it, which lies 0.16 eV under the undistorted crystal. A learned potential (PET-OMat) gave DFT its first guesses, and found no other low minimum by pushing the atoms around this vacancy. Three further starting structures for DFT, on one of the sites, had a new bond or two between the vacancy's anions. Those gave no clearly lower form. Also relaxed: Ti2, 0.01 eV higher (its largest move is Ti's 0.30 Å); Ti1 from a starting structure with bonded anions, 0.04 eV higher (its largest move is Ti's 0.27 Å). Further sites were relaxed only with that potential, which puts Ti3, Ti4, Ti5 and Ti6 higher, though it can misrank them.", "The remaining notes are on the crystal's structure and ground state.", "The magnetic order is undecided, since the lowest states are too close to rank with confidence."]}, "run_times": {"this_property": ["Choice of a supercell: 1 s on 16 vCPUs (Intel Xeon).", "The learned potential PET-OMat, relaxations of a supercell with a vacancy (203 atoms, 6 defect positions): 2.7 min on 16 vCPUs (Intel Xeon).", "r²SCAN+U relaxation in a fixed cell, 15 runs (6 k-points, spin-polarised): from 29 min (203 atoms, 14 steps) to 66 min (203 atoms, 22 steps) on 16 vCPUs (AMD EPYC), summing to 10 h.", "r²SCAN+U relaxation in a fixed cell (203 atoms, 6 k-points, spin-polarised, 19 steps): 28 min on 32 vCPUs (AMD EPYC).", "r²SCAN+U single point, 2 runs (68 atoms, spin-polarised): 62 s (18 k-points) and 99 s (72 k-points) on 16 vCPUs (AMD EPYC).", "r²SCAN+U single point, 7 runs (24 k-points, spin-polarised): from 13 min (203 atoms) to 18 min (204 atoms) on 32 vCPUs (AMD EPYC), summing to 98 min.", "Together these used 228 vCPU-hours.", "Its runs, timed or not, include those on the perfect crystal, but not any shared ones behind its element's energy."]}}